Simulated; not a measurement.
{"formula": "C16H13Cl2FN2OS", "space_group": "P-1", "property": "refractive index and optical absorption", "method": {"name": "r²SCAN+rVV10 by independent particles, moved to HSE06's gap, without excitons, local fields, phonons or spin–orbit coupling", "program": "dft", "known_error": "In our tests on three crystals of molecules or rare-gas atoms the refractive index was 6 to 9% too high, partly because their relaxed cells are denser than the measured ones."}, "notes": ["Local fields, which are strong in a molecule or a molecular ion, would lower the index most along its bonds, and can halve the birefringence, though they hardly changed a carbonate's.", "The onsets rest on HSE06's gap, which is too narrow in such crystals, and leave out excitons, which lower a real edge and so take back much of that error, or reverse it. In our two tests, that gap lay 0.3 and 0.4 eV above the measured edge of absorption.", "Coordinates of k are in the reciprocal axes of the conventional cell.", "The remaining notes are on the crystal's structure and ground state.", "In a crystal of molecules, the gap in r²SCAN+rVV10 was typically 35 to 45% narrower than by G₀W₀ in our tests."], "values": {"refractive_index_at_long_wavelengths": 1.84, "electronic_permittivity": 3.39, "refractive_index_at_589_nm": 1.93, "refractive_index_at_589_nm_by_polarisation": {"at 19° from a": 1.67, "at 36° from b": 1.86, "at 36° from c": 2.22}, "birefringence_at_long_wavelengths": 0.413, "birefringence_at_589_nm": 0.552, "abbe_number": 9.8, "onset_of_direct_absorption_at_1_per_μm_eV": 3.32, "onset_above_band_gap_eV": 0.03, "onset_of_direct_absorption_at_10_per_μm_eV": 3.32, "direct_absorption_at_589_nm_per_μm": 0, "efficiency_of_an_ideal_solar_cell_0.5_μm_thick_by_direct_absorption_percent": 2.2}, "structure": {"cell": {"a": 6.893, "b": 8.699, "c": 13.801, "alpha": 103.03, "beta": 101.29, "gamma": 99.25}, "sites": [["C", "2i", 0.0213, 0.367, 0.251], ["C", "2i", 0.0255, 0.6705, 0.1568], ["C", "2i", 0.1082, 0.2038, 0.3632], ["C", "2i", 0.1164, 0.3782, 0.364], ["C", "2i", 0.1667, 0.4301, 0.1945], ["C", "2i", 0.1738, 0.9694, 0.4249], ["C", "2i", 0.1758, 0.5644, 0.1573], ["C", "2i", 0.1924, 0.1378, 0.4465], ["C", "2i", 0.1946, 0.8775, 0.8818], ["C", "2i", 0.247, 0.8976, 0.4989], ["C", "2i", 0.2593, 0.0576, 0.915], ["C", "2i", 0.2895, 0.2271, 0.5476], ["C", "2i", 0.343, 0.5878, 0.1117], ["C", "2i", 0.3459, -0.0121, 0.5983], ["C", "2i", 0.3662, 0.154, 0.6223], ["C", "2i", 0.4551, 0.4719, 0.1137], ["H", "2i", 0.0693, 0.3431, 0.7896], ["H", "2i", 0.0288, 0.4323, 0.415], ["H", "2i", 0.0753, 0.3586, 0.9198], ["H", "2i", 0.1068, 0.5738, 0.7568], ["H", "2i", 0.1001, 0.8953, 0.3482], ["H", "2i", 0.1009, 0.7976, 0.1755], ["H", "2i", 0.1541, 0.1061, 0.9572], ["H", "2i", 0.257, 0.11, 0.8503], ["H", "2i", 0.2698, 0.4513, 0.3894], ["H", "2i", 0.3729, 0.6856, 0.0763], ["H", "2i", 0.4095, 0.0915, 0.9666], ["H", "2i", 0.4425, 0.2275, 0.699], ["H", "2i", 0.4138, 0.5427, 0.9164], ["O", "2i", 0.2558, 0.7884, 0.9329], ["N", "2i", 0.0088, 0.1047, 0.2762], ["N", "2i", 0.0561, 0.8096, 0.7901], ["S", "2i", 0.3583, 0.3322, 0.1708], ["Cl", "2i", 0.3203, 0.4353, 0.5886], ["Cl", "2i", 0.443, 0.8933, 0.6874], ["F", "2i", 0.223, 0.7363, 0.4751]], "relaxed_in": "r²SCAN+rVV10", "starting_structure": "a measured one from the Crystallography Open Database"}, "ground_state": {"method": "r²SCAN+rVV10", "program": "dft", "energy_above_hull_meV_per_atom": 318, "magnetic_order": "none"}, "notes_on_the_results": {"notes": ["Every transition is moved up by 0.77 eV, which makes the least direct gap 3.32 eV, as in HSE06. The band gap in HSE06 is 3.29 eV, and without phonons nothing is absorbed between the two.", "The transition across r²SCAN+rVV10's least direct gap, at a point near k = (0.37, 0.19, −0.28), is allowed: its Kane energy 2|p|²/m is 1.44 eV, as a mean over polarisations.", "Some polarisation reaches 1 per μm at 3.32 eV, and each has done so by 4.28 eV. But they don't all reach it at once until 4.58 eV.", "Up to 10 eV, the mean ε₂, smoothed by 0.1 eV, has 6 peaks, of which the lowest in energy and the most prominent are 4.0 at 3.4 eV, 2.4 at 5.1 eV, 3.4 at 5.6 eV and 1.7 at 6.7 eV.", "The remaining notes are on the crystal's structure and ground state.", "Its volume ends 7% smaller than in the measured structure from which it began. The calculation leaves out thermal and zero-point expansion."]}, "run_times": {"this_property": ["HSE06 single point with band energies (72 atoms, 12 k-points, bands at 7 k-points): 46 s on 32 vCPUs (Intel Xeon).", "r²SCAN+rVV10 single point with independent-particle optics (72 atoms, 24 k-points, 12-point k-mesh for the optics, 301 bands, k·p interpolation between the k-points): 27 s on 16 vCPUs (AMD EPYC).", "r²SCAN+rVV10 single point with independent-particle optics (72 atoms, 24 k-points, 1 k-point for the optics, 103 empty bands): 75 s on 16 vCPUs (Intel Xeon).", "Together these used 52 vCPU-minutes."]}}